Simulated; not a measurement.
{"formula": "MgCo6Zn6", "space_group": "Immm", "property": "relaxed structure and formation energy", "method": {"name": "r²SCAN", "program": "dft", "known_error": "On magnetic metals in our tests, it missed measured formation enthalpies by 0.08 eV per atom and volumes by 2% on average. Its competing phases and elements may have used any of our builds. Put on one zero, their energies agreed within 0.13 meV per atom in nine of ten, but about one magnetic run in fifty ended in another state."}, "notes": ["A learned potential took the relaxation's first steps, and DFT finished it. No distortion of lower symmetry was looked for, except any that an order of spins or orbitals brings, so the crystal may be unstable against one.", "The hull is built from a list of measured and predicted phases of these elements, in the same method. Most of those were relaxed by a learned potential and then loosely by DFT, which in a few left the potential's cell as it was.", "In our tests the cohesive energies of 22 transition metals missed by 0.4 eV per atom on average, and a compound carries its elements' errors in proportion.", "The states at the Fermi level are averaged over about 0.1 eV.", "A label such as Co1 counts that element's sites, in the structure's order.", "The formation energy is relative to hcp Mg, ferromagnetic fcc Co (lower in r²SCAN than its usual form) and hcp Zn.", "Our list of phases has no other structure of this formula, so none was compared.", "r²SCAN puts the magnetic metals Cr, Fe and Co too low in energy beside many of their compounds, so one that has been made can seem unstable, most of all where that element is among its competing phases. In our tests, the formation energies of CoSb, Co₂P, Zr₂Co, HfCo₂, FeGe, FeSi and Cr₃Si lay about 0.1 to 0.2 eV per atom above measured ones, but those of Pt's alloys with Cr or Fe (CrPt₃, FePt, FePt₃ and Fe₃Pt) lay about as far below.", "r²SCAN can give a metal moments that are too large, or that the real one lacks, and can choose the wrong order."], "values": {"formation_energy_eV_per_atom": -0.025, "energy_above_hull_meV_per_atom": 48, "cohesive_energy_eV_per_atom": 3.02, "band_gap_eV": 0.0, "states_at_fermi_level_per_eV_per_atom": 0.39, "unenhanced_sommerfeld_coefficient_mJ_per_K2_per_mol_of_atoms": 0.92, "density_g_per_cm3": 7.47, "volume_Å3_per_atom": 13.17, "magnetic_order": "ferromagnetic", "kind_of_order_is_decided_in_this_method": true, "net_moment_μB_per_formula_unit": 8.79, "dimensions_of_bonding": 3, "is_polar": false, "nearest_neighbours_Å": {"Co–Co": 2.42, "Co–Zn": 2.49, "Mg–Zn": 2.76}, "neighbours": {"Mg": "8 Zn (2 at 2.76 and 6 at 2.88 Å) and 12 Co (4 at 3.16 and 8 at 3.21 Å)", "Co1": "4 Co at 2.42 Å, 6 Zn (2 at 2.52, 2 at 2.55 and 2 at 2.56 Å) and 2 Mg at 3.16 Å [distorted icosahedron]", "Co2": "4 Co at 2.42 Å, 6 Zn (2 at 2.49, 2 at 2.50 and 2 at 2.56 Å) and 2 Mg at 3.21 Å [distorted icosahedron]", "Zn1": "6 Co (4 at 2.50 and 2 at 2.52 Å), 1 Mg at 2.76 Å and 7 Zn (1 at 2.93, 2 at 3.01 and 4 at 3.11 Å)", "Zn2": "6 Co (2 at 2.55 and 4 at 2.56 Å), 7 Zn (1 at 2.61, 2 at 2.76 and 4 at 3.11 Å) and 1 Mg at 2.88 Å", "Zn3": "6 Co (4 at 2.49 and 2 at 2.56 Å), 5 Zn (2 at 2.76, 2 at 3.01 and 1 at 3.11 Å) and 2 Mg at 2.88 Å"}, "lowest_mixture_of_other_formulas": [{"formula": "Co2Zn3", "space_group": "P4_132", "share_of_atoms": 0.513, "formation_energy_eV_per_atom": -0.069, "structure_is_from": "our own calculations"}, {"formula": "Co", "share_of_atoms": 0.256}, {"formula": "MgZn2", "space_group": "P6_3/mmc", "share_of_atoms": 0.231, "formation_energy_eV_per_atom": -0.165, "structure_is_from": "the Materials Project"}], "energy_above_that_mixture_meV_per_atom": 48}, "structure": {"cell": {"a": 4.837, "b": 8.446, "c": 8.38}, "sites": [["Mg", "2a", 0, 0, 0], ["Co", "4h", 0, 0.259, 0.5], ["Co", "8k", 0.25, 0.25, 0.25], ["Zn", "4g", 0, 0.3267, 0], ["Zn", "4i", 0, 0, 0.344], ["Zn", "4j", 0.5, 0, 0.1856]], "relaxed_in": "r²SCAN", "before_relaxation": {"source": "a calculated one from the Alexandria database", "space_group": "Immm", "cell": {"a": 4.877, "b": 8.46, "c": 8.47}, "sites": [["Mg", "2a", 0, 0, 0], ["Co", "4h", 0, 0.26, 0.5], ["Co", "8k", 0.25, 0.25, 0.25], ["Zn", "4g", 0, 0.3273, 0], ["Zn", "4i", 0, 0, 0.3442], ["Zn", "4j", 0.5, 0, 0.1838]]}}, "run_times": {"relaxation_and_ground_state": ["The learned potential PET-OMat, first guess at the structure, which DFT may not use (13 atoms): 13 s on 4 vCPUs (AMD EPYC).", "r²SCAN single point, 2 runs (13 atoms): 27 s (48 k-points, spin-polarised) and 29 s (256 k-points, light settings) on 4 vCPUs (Intel Xeon).", "r²SCAN single point, 16 runs (spin-polarised): from 7 s (13 atoms, 256 k-points, light settings) to 3.9 min (52 atoms, 144 k-points) on 16 vCPUs, summing to 9.6 min.", "r²SCAN relaxation, 5 runs (spin-polarised): from 12 s (13 atoms, 256 k-points, 5 steps) to 3.4 min (52 atoms, 144 k-points, 4 steps) on 16 vCPUs, summing to 5.9 min.", "r²SCAN single point (13 atoms, 256 k-points, spin-polarised, light settings): 67 s on 16 vCPUs (AMD EPYC).", "r²SCAN single point with band energies (13 atoms, 576 k-points, bands at 228 k-points, spin-polarised): 34 s on 16 vCPUs (AMD EPYC).", "Together these used 4.7 vCPU-hours."]}}